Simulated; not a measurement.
{"formula": "MoS2", "space_group": "R3m", "property": "lattice thermal conductivity", "of": {"temperature_K": 300}, "method": {"name": "the phonons' Boltzmann equation with three-phonon, four-phonon and isotope scattering, and wave-like tunnelling between branches, on forces from r²SCAN+rVV10", "program": "The DFT code, phono3py 4.13 and FourPhonon 1.3, with our own scripts for the force constants", "known_error": "In our test of r²SCAN+rVV10 near 300 K on 14 crystals of layers or chains, and none of molecules, it was typically a factor of 1.4 from the measured value, and mostly too high."}, "notes": ["The conductivity is a mean over directions, for the perfect lattice as it is at 0 K, whether or not that survives to this temperature.", "The force constants were fitted to the forces in 128 randomly displaced supercells, with Born charges found by perturbation theory with r²SCAN.", "Across weak bonds the value is the least sure: in three layered crystals, other random supercells moved it by 11 to 24%, and the ratio of the best direction to the worst by up to 37%.", "The strongest bonds set the cubic forces' share, which says little of a loosely held atom.", "The carriers' medians are weighted by the heat that each mode carries, and that of the free path needn't be the product of the other two. These medians follow whichever modes still carry the heat, so more scattering can raise them.", "The carriers' speed along a direction is only its part that way, and the figures that name no direction are of the mean.", "Branches are counted from the lowest at each wavevector.", "The phonons' mesh has 4,761 wavevectors, and a listed mode's share of the heat is that of all its equivalent wavevectors together. The modes nearest Γ also stand for the longer waves that the mesh misses, so their shares, and those of the lowest frequencies, depend on the mesh.", "The grains' walls are taken to scatter every phonon.", "Wavevectors q are in the reciprocal axes of the conventional cell."], "caution": "The crystal's structure or ground state is in some doubt; see the notes after the results.", "values": {"conductivity_W_per_m_K": 68, "conductivity_by_axis_W_per_m_K": {"a": 100, "b": 100, "c": 3.0}, "isotopically_pure_conductivity_W_per_m_K": 80, "conductivity_in_100_nm_grains_W_per_m_K": 27, "lattice_thermal_diffusivity_mm2_per_s": 35, "isochoric_heat_capacity_MJ_per_m3_K": 1.92, "heat_carriers": {"median_free_path_nm": 150, "median_speed_km_per_s": 3.8, "median_lifetime_ps": 29, "percent_of_heat_capacity_that_carries_half_the_heat": 4.8}, "heat_carriers_along_the_best_direction": {"median_speed_km_per_s": 3.3, "median_lifetime_ps": 29, "percent_of_heat_capacity_that_carries_half_the_heat": 3.1}, "heat_carriers_along_the_worst_direction": {"median_speed_km_per_s": 1.3, "median_lifetime_ps": 60, "percent_of_heat_capacity_that_carries_half_the_heat": 0.2}, "frequency_below_which_heat_is_carried_cm-1": {"50%": 107, "90%": 167}, "percent_of_heat_by_frequency_cm-1": {"0 to 40": 12, "40 to 60": 7, "60 to 80": 13, "80 to 100": 12, "100 to 120": 14, "120 to 140": 15, "140 to 160": 12, "160 to 180": 8, "180 to 200": 2, "over 200": 5}, "percent_of_heat_by_branch": {"1": 32, "2": 29, "3": 36, "4": 1, "5": 1, "6": 0, "7 to 9": 1}, "modes_that_carry_the_most_heat": [{"branch": 3, "at": "q = (1/23, 0, 0)", "equivalent_wavevectors": 6, "frequency_cm-1": 36, "speed_km_per_s": 6.8, "lifetime_ps": 160, "percent_of_heat": 2.3}, {"branch": 3, "at": "q = (0, 1/23, 1/3)", "equivalent_wavevectors": 6, "frequency_cm-1": 38, "speed_km_per_s": 6.5, "lifetime_ps": 140, "percent_of_heat": 1.8}, {"branch": 3, "at": "q = (1/23, 1/23, 1/3)", "equivalent_wavevectors": 12, "frequency_cm-1": 63, "speed_km_per_s": 6.5, "lifetime_ps": 79, "percent_of_heat": 1.6}, {"branch": 3, "at": "q = (1/23, 0, 1/3)", "equivalent_wavevectors": 6, "frequency_cm-1": 39, "speed_km_per_s": 6.5, "lifetime_ps": 100, "percent_of_heat": 1.3}, {"branch": 2, "at": "q = (1/23, 0, 0)", "equivalent_wavevectors": 6, "frequency_cm-1": 22, "speed_km_per_s": 4.1, "lifetime_ps": 240, "percent_of_heat": 1.3}, {"branch": 3, "at": "q = (1/23, 1/23, 0)", "equivalent_wavevectors": 6, "frequency_cm-1": 62, "speed_km_per_s": 6.6, "lifetime_ps": 96, "percent_of_heat": 1.0}, {"branch": 3, "at": "q = (1/23, 1/23, 2/3)", "equivalent_wavevectors": 12, "frequency_cm-1": 65, "speed_km_per_s": 6.2, "lifetime_ps": 56, "percent_of_heat": 0.9}, {"branch": 2, "at": "q = (1/23, 0, 1/3)", "equivalent_wavevectors": 6, "frequency_cm-1": 23, "speed_km_per_s": 3.7, "lifetime_ps": 220, "percent_of_heat": 0.9}], "heat_capacity_weighted_anharmonic_linewidth_percent_of_frequency": 0.2, "cubic_forces_at_classical_thermal_displacements_percent_of_harmonic": 11, "four_phonon_percent_of_heat_carrying_phonons_scattering": 2, "tunnelling_percent_of_conductivity": 0}, "measured": ["Measured on MoS2 (P63/mmc): thermal conductivity 52 W/(m K) (298 K, few-layer).", "Measured on MoS2 (P63/mmc): thermal conductivity 50 W/(m K) (in the basal plane, bulk).", "Measured on MoS2 (P63/mmc): thermal conductivity 4.75 W/(m K) (along c, 295 K, time-domain thermoreflectance).", "Measured on MoS2 (P63/mmc): thermal conductivity 50 W/(m K) (multilayer, approximate).", "Measured on MoS2 (P63/mmc): thermal conductivity 52 W/(m K) (in the basal plane, 298 K, few-layer, laser-power-dependent Raman).", "Measured on MoS2 (P63/mmc): thermal conductivity 4 W/(m K) (along c, bulk)."], "structure": {"cell": {"a": 3.175, "c": 18.585}, "sites": [["Mo", "3a", 0, 0, 0], ["S", "3a", 0, 0, 0.2497], ["S", "3a", 0, 0, 0.417]], "relaxed_in": "r²SCAN+rVV10", "starting_structure": "a measured one from the Crystallography Open Database"}, "ground_state": {"method": "r²SCAN+rVV10", "program": "dft", "energy_above_hull_meV_per_atom": 0, "magnetic_order": "none"}, "notes_on_the_results": {"notes": ["The conductivity would be 3% higher without four-phonon scattering, and 23% lower in the relaxation-time approximation.", "Our own correction for the longest sound waves, which phono3py's mesh samples poorly, gives 4% of the conductivity.", "A separate calculation of its harmonic spectrum, by frozen waves, found no imaginary mode at its own wavevectors.", "The remaining notes are on the crystal's structure and ground state.", "At its size, the gap in r²SCAN+rVV10 is typically 20 to 40% too narrow, by our tests, and can be under half the real one."]}, "run_times": {"this_property": ["Drawing of randomly displaced supercells: 1 s on 4 vCPUs (AMD EPYC).", "r²SCAN+rVV10 single point, 44 runs: from 11 s (24 atoms, 24 k-points) to 45 s (30 atoms, 12 k-points) on 16 vCPUs, summing to 15 min.", "r²SCAN+rVV10 single point, 88 runs: from 23 s (18 atoms, 18 k-points) to 76 s (24 atoms, 18 k-points) on 4 vCPUs, summing to 67 min.", "r²SCAN DFPT permittivity and Born charges with their ground state (3 atoms, 338 k-points, 2,704-point k-mesh for the field's response in a reduced basis): 88 s on 16 vCPUs (AMD EPYC).", "phono3py and FourPhonon, phonon Boltzmann transport with three-phonon scattering and randomly sampled four-phonon processes, after a fit of force constants to given forces (3 atoms, 4,761 three-phonon q-points): 3.2 min on 16 vCPUs (AMD EPYC).", "Together these used 9.7 vCPU-hours."]}}